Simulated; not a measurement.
{"fragment": "Co(CO)4", "formula": "CoC4O4", "covered_by": "CO*, 4 in the cell, or 4.4 a nm²", "face": "CoAl(110)", "about": "Part of a network of reactions for the thermal atomic layer deposition of CoAl on itself. The slab was cut from the crystal at rev-vdW-DF2's lattice (a = 2.839 Å), and is 6.2 Å thick, with its lowest 50% of atoms held and Al and Co outermost. It's the face that NiAl and RhAl have lowest in rev-vdW-DF2, and its surface energy is 5% above that of CoAl's own lowest, (210), at the middle of the film's range of chemical potentials. In rev-vdW-DF2's tests of this slab with Cl, CO and an adatom, a finer k-mesh than the energies' moved an energy of adsorption by up to 0.02 eV (0.8%), a wider cell (where the site was the same) by 0.006 eV (0.3%), and more held layers by 0.04 eV (1.9%), where the percentages are of those energies' mean size. The clean slab has no moment in rev-vdW-DF2, but r²SCAN+rVV10 has a magnetic state that is 41 meV an atom lower, which isn't used.", "method": "Plane-wave PAW DFT in our DFT code. rev-vdW-DF2 made the structures and vibrations, from starts that learned potentials proposed, and r²SCAN+rVV10, optB88-vdW and RPBE are single points on those structures. optB88-vdW is close kin to rev-vdW-DF2, so their agreement shows little. RPBE has no dispersion, so it binds large fragments too weakly, to the slab and to each other. A star marks what is adsorbed. Energies are electronic, with no zero-point energy unless they say so. PET-MAD ran with D3 dispersion. The slab is Al32Co32, with its lowest 32 atoms held, in a cell of 0.91 nm² by 22.5 Å, with a dipole correction. Its k-mesh is 2×2 shifted for structures and 3×3 shifted for energies, which are extrapolated from a Gaussian smearing of 0.2 eV. Each energy had a search for lower electronic states. rev-vdW-DF2's also tested for a magnet, and the other methods have spin only where it found one. In a bond or a structure the slab's atoms are marked (s) and the layer's (l), and z is from the slab's highest atom under the layer alone. Atoms count as bonded within 1.22 times the sum of their covalent radii plus 0.1 Å, and hollows of different stacking aren't told apart. Wavenumbers are with the slab held still, so by the reduced mass the stretch of a bond to one of its atoms is too low, by up to about half where that atom is much the lighter. The layer is held still too, so the stretch of a heavy atom's bond to one of its light atoms can be several times too low. The layer's copies are spectators, and whatever the equation names is added to them. Every structure has that same count, which stay whole on the slab but are arranged anew, and its energy is taken against the layer alone, as its own search arranged it, which needn't be the lowest way. What is added can squeeze the spectators into the rest of a small cell, which can cost more than on a wide face at this coverage. Only a metal atom that is added, bare or in a complex, may bond to spectators, and not if one of its ligands is their like. Any other bond to one counts as another species, and so as another step. Whether such a layer would form, or last at a process's temperature, isn't tested here.", "the_layer_alone_in_rev-vdW-DF2": {"copies_by_their_bonds": {"C to 1 Co": 4}}, "known_errors": ["Against 9 binding energies of H, O and small molecules on Ru, Rh and Ir, derived from measurements, the mean absolute error was 0.33 eV (29% of the mean size) in rev-vdW-DF2, 0.49 (43%) in r²SCAN+rVV10, 0.33 (29%) in optB88-vdW and 0.29 (25%) in RPBE. In rev-vdW-DF2, all of them were too strong. RPBE's error is mostly that of NH₃ and two alkanes, which it binds too weakly or not at all. In rev-vdW-DF2, 7 differences between them of over 0.2 eV (0.61 on average) were 25% off, and 100% had the right sign. So rev-vdW-DF2 missed our pass mark (0.2 eV and 25%, with differences under 50% off and 85% right in sign). Trends between faces are barely tested. No measured case had a halogen, a precursor or a large ligand, or was on Mo or a compound.", "In all 26 whole reactions that were checked against tabulated enthalpies (of metal halides, carbonyls and RuO₄), all four methods put the way from the gaseous precursor to the film too far uphill, by a mean 1.6 to 1.9 eV a molecule (47% to 57% of the mean size). Their spread doesn't show this error, and how it's shared among the steps is unknown.", "That check is of clean faces. Among spectators only two values were checked, water's binding among O on Ru and CO's barrier to burning among O on Rh (with 0.44 of a layer, against the measured 0.5), and the mean absolute error was 0.18 eV (20% of the mean size) in rev-vdW-DF2, 0.33 (37%) in r²SCAN+rVV10, 0.18 (21%) in optB88-vdW and 0.27 (30%) in RPBE. These are too few for a pass.", "A lower arrangement may exist. A fragment that is no step's reactant has seldom had such a start.", "Of 161 random states and tops on covered faces, a search twice as long from another seed found one lower by over 0.1 eV for 29 (18%), by 1.12 eV at most, and only a higher one for 25. It found one for 1 of the 2 that had none.", "In 14 random cases with no spin in the narrower cells, VASP's r²SCAN+rVV10 gave the saddles' heights over their two ends within 0.008 eV of this program's on average (1.0% of their mean size), and 0.04 eV at worst."], "search": "The learned potential PET-MAD relaxed 56 starts, and then 32 changes to the lowest. The starts brought the free molecule down onto the layer or into a hole in it, or took its poses from the clean face, so a lower form may lie behind a barrier. One more had DFT's state on the clean face, held while the spectators settled. Some were set aside, as it broke up (14 starts). Another learned potential relaxed the lowest again. DFT relaxed 6 of the proposed structures.", "reaction": "Co(CO)4(g) → Co(CO)4*", "its_energy_eV": {"covered": {"rev-vdW-DF2": -3.54, "r²SCAN+rVV10": -3.85, "optB88-vdW": -3.46, "RPBE": -1.53, "range": "2.32 eV, 75% of their mean size (0.39 eV without RPBE)", "signs": "agree"}, "clean": {"rev-vdW-DF2": -3.9, "r²SCAN+rVV10": -4.07, "optB88-vdW": -3.78, "RPBE": -2.41}}, "rise_from_the_clean_face_eV": {"rev-vdW-DF2": 0.36, "r²SCAN+rVV10": 0.22, "optB88-vdW": 0.31, "RPBE": 0.88, "range": "0.66 eV, 149% of their mean size (0.14 eV without RPBE)", "signs": "agree"}, "entrance": "PET-MAD pressed the molecule through the layer onto the slab and lifted it off in several ways, and DFT relaxed only the highest point of the lowest one or two, with the height of its centre held and springs that keep its bonds from stretching far, which can raise it. A point whose layer then moved by over 0.8 Å is passed over, so the easiest way in may be lower. It lay 3.8 Å from the slab, and at -0.30 eV against the free molecule in rev-vdW-DF2. So no clear barrier over the gas was seen, but the potential may hide one further in. The layer moved by up to 0.4 Å in that relaxation, so a point further in may lie higher.", "in_rev-vdW-DF2": {"bonded": "Co to 2 Al and 2 Co; C to 1 Co; C to 1 Al and 1 Co; O to 1 Al", "bonded_on_the_clean_face": "Co to 2 Al and 2 Co; C to 1 Co (×2)", "bonds_to_the_slab_Å": {"Co1–Co(s)": [2.51, 2.53], "Co1–Al(s)": [2.73, 2.76], "C4–Co(s)": [1.79], "C6–Co(s)": [1.84], "C6–Al(s)": [2.32], "O7–Al(s)": [2.03]}, "own_bonds_Å": {"Co1–C2": 1.79, "C2–O3": 1.15, "Co1–C4": 2.1, "C4–O5": 1.18, "Co1–C6": 1.82, "C6–O7": 1.24, "Co1–C8": 1.77, "C8–O9": 1.15}, "bader_charge_e": -1.3, "bader_charges_e": {"Co1": 0.33, "C2": 0.88, "O3": -1.09, "C4": 0.65, "O5": -1.1, "C6": 0.38, "O7": -1.24, "C8": 0.96, "O9": -1.08}, "work_function_eV": {"the_layer_alone": 5.67, "with_it": 5.96}, "wavenumbers_cm-1": "48 53 73 77 98 106 134 166 194 200 265 305 349 386 417 422 445 455 491 507 518 530 625 1497 1772 1989 2041", "to_the_nearest_spectators_Å": ["O7–C(l) 2.83", "O7–C(l) 2.84", "O7–C(l) 3.09"], "structure_Å": "Co1 0.00 0.00 1.98; C2 -0.95 1.16 2.96; O3 -1.33 1.95 3.71; C4 -1.39 -1.55 1.72; O5 -1.99 -2.11 2.58; C6 1.55 0.88 1.60; O7 2.69 1.09 2.05; C8 0.74 -0.90 3.31; O9 1.19 -1.42 4.23; Al(s) -1.61 1.15 0.10; Al(s) 1.57 -1.18 0.04; Co(s) 0.83 1.19 -0.07; Co(s) -0.95 -1.26 0.01; Al(s) 3.31 1.19 0.12; C(l) 2.54 3.89 1.65; C(l) 4.13 -1.33 1.70; C(l) 5.75 1.37 1.71"}, "doubts": ["Some of these results are doubtful; see the notes after them."], "notes_on_the_results": {"doubts": ["In rev-vdW-DF2 1 of 6 starts of Co(CO)4* didn't stay as they were. The lowest of those became Co(CO)3* + CO*, 0.05 eV above the given state, which may be short-lived.", "On PET-MAD 14 of 56 starts of Co(CO)4* broke up, so it may split where it reaches the slab, as most of those starts put it in a ready hole in the layer. Its state is only the lowest that stayed whole.", "In rev-vdW-DF2 1 of 3 starts of Co(CO)4* on the clean face didn't stay as they were. The lowest of those became Co(CO)3* + CO*, 0.01 eV below the given state, which may be short-lived.", "On PET-MAD 27 of 112 starts of Co(CO)4* on the clean face broke up, so it may split as it lands. Its state is only the lowest that stayed whole.", "The layer alone had the program's warning on its electronic state: unconfirmed nonmagnetic state."]}, "run_times": ["a search for a fragment's layers with the learned potential PET-MAD (92 atoms): 2,304 s on 16 vCPUs (AMD EPYC).", "anneals by molecular dynamics, and relaxations with a learned potential, and not DFT (72 atoms): 112 s on one shared H100.", "relaxations with a learned potential, and not DFT, 2 runs (72 to 81 atoms): 2 s each on one shared H100.", "rev-vdW-DF2 relaxation of a slab in our DFT code, 10 runs (72 to 81 atoms): 60 to 625 s each on 16 vCPUs (AMD EPYC, Intel Xeon).", "rev-vdW-DF2 single point on a slab in our DFT code, with a search for lower electronic states, 7 runs (72 to 81 atoms): 22 to 1,048 s each on 16 vCPUs (AMD EPYC, Intel Xeon).", "a search for a fragment's poses with the learned potential PET-MAD (73 atoms): 1,938 s on 16 vCPUs (AMD EPYC).", "a search for a fragment's poses among spectators with the learned potential PET-MAD (81 atoms): 647 s on 16 vCPUs (AMD EPYC).", "a search for spectators' places around a held fragment with the learned potential PET-MAD (81 atoms): 160 s on 16 vCPUs (Intel Xeon).", "r²SCAN+rVV10 single point on a slab in our DFT code, with a search for lower electronic states, 4 runs (72 to 81 atoms): 87 to 391 s each on 16 vCPUs (AMD EPYC, Intel Xeon).", "optB88-vdW single point on a slab in our DFT code, with a search for lower electronic states, 4 runs (72 to 81 atoms): 27 to 673 s each on 16 vCPUs (AMD EPYC, Intel Xeon).", "RPBE single point on a slab in our DFT code, with a search for lower electronic states, 4 runs (72 to 81 atoms): 20 to 731 s each on 16 vCPUs (AMD EPYC, Intel Xeon).", "rev-vdW-DF2 force constants of an adsorbate by finite differences in our DFT code, 2 runs (81 atoms): 297 to 751 s each on 16 vCPUs (Intel Xeon).", "rev-vdW-DF2 relaxation with a molecule's height held in our DFT code, with the learned potential PET-MAD choosing the steps, 2 runs (81 atoms): 739 to 2,641 s each on 16 vCPUs (AMD EPYC, Intel Xeon)."]}